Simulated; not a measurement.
{"formula": "GdMnFeGe2", "space_group": "I-4m2", "property": "band gap", "method": {"name": "HSE06, without phonons or spin–orbit coupling", "program": "dft", "known_error": "In our tests HSE06 closed several narrow gaps, of up to 0.3 eV, and an optical one of 0.75 eV. A zero can also be false where the real crystal has a lower symmetry."}, "notes": ["The remaining notes are on the crystal's structure and ground state.", "r²SCAN puts the magnetic metals Cr, Fe and Co too low in energy beside many of their compounds, so one that has been made can seem unstable, most of all where that element is among its competing phases.", "r²SCAN can give a metal moments that are too large, or that the real one lacks, and can choose the wrong order."], "caution": "The crystal's structure or ground state is in some doubt; see the notes after the results.", "values": {"band_gap_eV": 0.0}, "structure": {"cell": {"a": 4.019, "c": 10.809}, "sites": [["Gd", "2a", 0, 0, 0], ["Mn", "2c", 0, 0.5, 0.25], ["Fe", "2d", 0, 0.5, 0.75], ["Ge", "4e", 0, 0, 0.3833]], "relaxed_in": "r²SCAN", "starting_structure": "a calculated one from the Open Quantum Materials Database"}, "ground_state": {"method": "r²SCAN", "program": "dft", "energy_above_hull_meV_per_atom": 9, "band_gap_eV": 0.0, "magnetic_order": "antiferromagnetic"}, "notes_on_the_results": {"notes": ["The valence and conduction bands overlap, by at least 0.23 eV.", "The remaining notes are on the crystal's structure and ground state.", "In its magnetic order, a distortion strains the crystal by up to 1.5% and shifts atoms by up to 0.07 Å, which is averaged out in the structure that is given."]}, "run_times": {"this_property": ["HSE06 single point with band energies, 2 runs (10 atoms, 108 k-points, bands at 11 k-points, spin-polarised): 87 s to 2.2 min each on 16 vCPUs (Intel Xeon).", "PBEsol+U single point, 2 runs (10 atoms, 16 k-points, spin-polarised): 8 to 9 s each on 4 vCPUs (Intel Xeon).", "PBEsol+U search for the lowest filling of the orbitals (10 atoms, 16 k-points, spin-polarised, light settings): 64 s on 4 vCPUs (Intel Xeon).", "Together these used 64 vCPU-minutes."]}}